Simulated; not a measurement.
{"formula": "SrBiMn2O6", "space_group": "Cm", "property": "relaxed structure and formation energy", "method": {"name": "r²SCAN+U (U = 1.7 eV on Mn)", "program": "dft", "known_error": "On oxides and halides with a U in our tests, it missed measured formation enthalpies by 0.03 eV per atom and volumes by 1% on average. Its competing phases and elements may have used any of our builds. Put on one zero, their energies agreed within 0.13 meV per atom in nine of ten, but about one magnetic run in fifty ended in another state."}, "notes": ["The values with spin–orbit coupling rest on a further run, with no atom moved and the spins started along c. All the others leave it out. In our tests on four compounds of Pb, formation energies lay 0.12 eV per atom below measured enthalpies on average without the coupling, and 0.03 below with it.", "The hull is built from a list of measured and predicted phases of these elements, in the same method. Most of those were relaxed by a learned potential and then loosely by DFT, which in a few left the potential's cell as it was.", "The energies of the metals with a U, and of O₂, F₂ and Cl₂, each have a shift that is fitted to measured formation enthalpies.", "The states at the Fermi level are averaged over about 0.1 eV.", "A label such as O1 counts that element's sites, in the structure's order.", "The formation energy is relative to fcc Sr (ferromagnetic in r²SCAN, unlike the real metal; the moments lower that metal by about 8 meV per Sr atom), rhombohedral Bi, Mn's fitted energy and O₂'s fitted energy.", "The relaxed crystal is itself among the listed phases, one from the Materials Project.", "r²SCAN+U can choose the wrong magnetic order, or give one to a crystal that really has none."], "caution": "Some of these results are doubtful; see the notes after them.", "structure": {"cell": {"a": 7.755, "b": 7.715, "c": 5.49, "beta": 134.46}, "sites": [["Sr", "2a", 0, 0, 0], ["Bi", "2a", 0.4357, 0, 0.9472], ["Mn", "4b", 0.0085, 0.2541, 0.5044], ["O", "2a", 0.0188, 0, 0.5384], ["O", "2a", 0.542, 0, 0.4998], ["O", "4b", 0.273, 0.2166, 0.5249], ["O", "4b", 0.2745, 0.2392, 0.0101]], "relaxed_in": "r²SCAN+U (U = 1.7 eV on Mn)", "before_relaxation": {"source": "a calculated one from the Materials Project", "space_group": "P1", "cell": {"a": 5.536, "b": 5.557, "c": 9.57, "alpha": 74.76, "beta": 73.49, "gamma": 61.71}, "sites": [["Sr", "1a", 0, 0, 0], ["Sr", "1a", 0.4802, 0.518, 0.4955], ["Bi", "1a", 0.2041, 0.2832, 0.2137], ["Bi", "1a", 0.7006, 0.787, 0.7151], ["Mn", "1a", 0.107, 0.143, 0.6276], ["Mn", "1a", 0.3893, 0.3751, 0.8745], ["Mn", "1a", 0.6125, 0.6405, 0.1291], ["Mn", "1a", 0.8632, 0.8956, 0.3764], ["O", "1a", 0.0308, 0.4595, 0.9997], ["O", "1a", 0.2356, 0.7984, 0.275], ["O", "1a", 0.2889, 0.7268, 0.7541], ["O", "1a", 0.32, 0.2209, 0.7411], ["O", "1a", 0.4484, 0.5192, 0.0264], ["O", "1a", 0.4725, 0.9972, 0.5014], ["O", "1a", 0.4972, 0.0133, 0.0183], ["O", "1a", 0.7665, 0.2606, 0.252], ["O", "1a", 0.7771, 0.2727, 0.7776], ["O", "1a", 0.8064, 0.7278, 0.2414], ["O", "1a", 0.917, 0.0396, 0.5269], ["O", "1a", 0.9552, 0.557, 0.5142]]}}, "values": {"formation_energy_eV_per_atom": -2.118, "energy_above_hull_meV_per_atom": 10, "band_gap_eV": 0.0, "states_at_fermi_level_per_eV_per_atom": 0.11, "unenhanced_sommerfeld_coefficient_mJ_per_K2_per_mol_of_atoms": 0.26, "density_g_per_cm3": 7.12, "volume_Å3_per_atom": 11.72, "magnetic_order": "ferromagnetic", "kind_of_order_is_decided_in_this_method": true, "net_moment_μB_per_formula_unit": 7.0, "formation_energy_with_spin_orbit_eV_per_atom": -2.072, "band_gap_with_spin_orbit_eV": 0.0, "states_at_fermi_level_with_spin_orbit_per_eV_per_atom": 0.11, "dimensions_of_bonding": 3, "is_polar": true, "nearest_neighbours_Å": {"Mn–O": 1.92, "Bi–O": 2.31, "Sr–O": 2.55}, "neighbours": {"Sr": "12 O at 2.55 to 3.01 Å [SrO₁₂ cuboctahedron]", "Bi": "6 O at 2.31 to 2.53 Å", "Mn": "6 O at 1.92 to 1.99 Å [MnO₆ octahedron, angles 83 to 95°]", "O1, O3 and O4": "2 Mn at 1.92 to 1.99 Å (164 to 172° apart), 1 Bi at 2.31 to 2.39 Å and 2 Sr at 2.64 to 2.87 Å", "O2": "2 Mn at 1.92 Å (163° apart), 1 Bi at 2.53 Å and 2 Sr at 2.55 and 3.01 Å"}, "shortest_distances_of_other_pairs_Å": {"Bi–Mn": 3.07, "Sr–Mn": 3.32, "Sr–Bi": 3.59, "Mn–Mn": 3.79}, "lowest_mixture_of_other_formulas": [{"formula": "SrMnO3", "space_group": "C222_1", "share_of_atoms": 0.5, "formation_energy_eV_per_atom": -2.551, "structure_is_from": "the Materials Project"}, {"formula": "Bi2O3", "space_group": "P2_1/c", "share_of_atoms": 0.2, "formation_energy_eV_per_atom": -1.373, "structure_is_from": "the Materials Project"}, {"formula": "BiMn2O5", "space_group": "Pbam", "share_of_atoms": 0.16, "formation_energy_eV_per_atom": -1.814, "structure_is_from": "the Materials Project"}, {"formula": "Mn3O4", "space_group": "I4_1/amd", "share_of_atoms": 0.14, "formation_energy_eV_per_atom": -2.061}], "energy_above_that_mixture_meV_per_atom": 10}, "notes_on_the_results": {"notes": ["DFT reaches this structure both by itself and after a learned potential has taken the relaxation's first steps. No distortion of lower symmetry was looked for, except any that an order of spins or orbitals brings, so the crystal may be unstable against one.", "The crystal's relaxation began in space group P1 with 20 atoms in the primitive cell, and ended within 0.03 Å of the higher symmetry of space group Cm.", "Through its 12 O, Sr shares faces with 2 Bi and 8 Mn, edges with 2 Bi, and corners with 12 Sr and 1 Bi. Through its 6 O, Bi shares faces with 2 Sr and 2 Mn, edges with 2 Sr and 2 Mn, and corners with 1 Sr and 2 Mn. Through its 6 O, Mn shares faces with 4 Sr and 1 Bi, an edge with 1 Bi, and corners with 1 Bi and 6 Mn (Mn–O–Mn 163 to 172°).", "Another structure of this formula, one from the Materials Project in space group I4mm, lies 7 meV per atom above the crystal.", "Occupations of the d shells' natural orbitals, out of 1 for each spin, with U = 1.7 eV on Mn: Mn, majority 0.99 × 3, 0.66, 0.63 and minority 0.23, 0.22, 0.10 × 2, 0.09.", "The electrons with a U may settle in several states, and this is the lowest that a search found in this cell.", "The crystal comes out as a metal with its U, which suits insulators: a U favours moments, and an order of charges or orbitals that would open a gap can be missed."]}, "run_times": {"relaxation_and_ground_state": ["The learned potential PET-OMat, first guess at the structure, which DFT may not use (20 atoms): 11 s on 4 vCPUs (AMD EPYC).", "r²SCAN+U single point, 41 runs (spin-polarised): from 12 s (20 atoms, 32 k-points) to 98 s (20 atoms, 432 k-points) on 16 vCPUs (AMD EPYC), summing to 26 min.", "r²SCAN+U single point, 6 runs (20 atoms, 24 k-points, spin-polarised, light settings): 18 to 26 s each on 4 vCPUs (AMD EPYC), summing to 2.3 min.", "r²SCAN+U search for the lowest filling of the orbitals, 3 runs (20 atoms, 12 k-points, spin-polarised, light settings): 20 to 44 s each on 4 vCPUs (AMD EPYC), summing to 1.8 min.", "r²SCAN+U search for the lowest filling of the orbitals (40 atoms, 8 k-points, spin-polarised, light settings): 41 s on 16 vCPUs (AMD EPYC).", "r²SCAN+U relaxation, 12 runs (spin-polarised): from 25 s (20 atoms, 32 k-points, 8 steps) to 12 min (80 atoms, 48 k-points, 16 steps) on 16 vCPUs (AMD EPYC), summing to 46 min.", "r²SCAN+U relaxation (80 atoms, 108 k-points, spin-polarised, 7 steps): 8.6 min on 32 vCPUs (AMD EPYC).", "r²SCAN+U single point with band energies, 2 runs (10 atoms, 9×9×9 k-mesh, spin-polarised): 25 s (bands at 22 k-points) and 59 s (bands at 868 k-points) on 16 vCPUs (AMD EPYC).", "r²SCAN+U single point with density of states (10 atoms, 6×6×6 k-mesh, 12×12×12 k-mesh for the density of states, spin-polarised): 49 s on 16 vCPUs (AMD EPYC).", "r²SCAN+U+SOC single point with density of states (10 atoms, 6×6×6 k-mesh, 12×12×12 k-mesh for the density of states): 3.3 min on 16 vCPUs (AMD EPYC).", "Together these used 26 vCPU-hours."]}}